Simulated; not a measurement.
{"material": "amorphous SiO₂/largely crystalline HfO₂ with an oxide layer of 50% Ba and 50% Y", "family": "dipole layers between amorphous silica and largely crystalline hafnia", "design": {"dopant": "Y", "codopant": "Ba", "share": 50}, "added_cations_1e14_per_cm2": {"Ba": 3.63, "Y": 3.63}, "method": "Learned potentials made this structure. NEP89 quenched the two films, and PET-MAD relaxed them, and then, with every mass set to 25 u, melted the middle of the stack at 5000 K, held it at 3200 K for 4.5 ps, cooled it to 1400 K in 9 ps and then to 100 K, and relaxed it. r²SCAN at 500 eV (PAW, Γ point, dipole correction) then relaxed it for up to 12 steps, towards 0.12 eV/Å. Atoms tagged 0 stayed where the potentials put them, and those tagged 2 moved as one body. The undoped stacks' and crystalline oxides' values were calculated beforehand in the DFT code, with the same PAW files. A threshold shift is the vacuum step of a blank, which is the same stack with a layer of HfO₂, less this stack's.", "check_against_measurements": "This method missed its check: for six elements, differences between mean shifts were 0.32 V off, where 0.25 was allowed and predicting no change gives 0.44. That supports a large change's direction, and not its size. The other quantities are unchecked. No measured shift was compared for Ba. Measured with Y alone, in other stacks: −0.14 V for 0.1 nm of its oxide, and −0.22 V for 0.7 nm (Zheng et al., IEEE Transactions on Electron Devices, 2022).", "limits": "There is no silicon channel, gate metal or fixed charge, and the layer was put at the interface by hand. The potentials have no explicit long-range electrostatics. PET-MAD's energies favour large dipoles more than r²SCAN's do, so it probably exaggerates differences between layers. The slab's free faces can set its gap. The melt's height is fixed by an assumed volume for each oxide, which the added thickness mostly repeats.", "note": "This is one small glass. Its step scatters from glass to glass by 0.6 to 1.2 V, depending on the layer, so only the mean of many is a prediction. A state's shares are as the DFT code divides it among the atoms, and another division would give other shares.", "zero_of_the_shifts": "The blank only adds HfO₂ to HfO₂, which should shift nothing, yet its vacuum step lies 0.26 ± 0.05 V from that of the stack with no layer, for an unknown cause. So the zero of these shifts is unsure by about that much, and those from the blank were mostly more negative than the measured ones.", "threshold_shift_of_all_cells_V": {"mean": -1.091, "standard_error": 0.063, "cells": 128, "mean_from_the_stack_with_no_layer": -0.827}, "r2SCAN": {"vacuum_step_hafnia_less_silica_eV": -0.314, "slab_gap_eV": 3.957, "highest_filled_state_shares": {"Si": 0.0, "O": 0.95, "Hf": 0.05, "Y": 0.0, "Ba": 0.0}, "lowest_empty_state_shares": {"Si": 0.04, "O": 0.51, "Hf": 0.02, "Y": 0.14, "Ba": 0.3}, "threshold_shift_V": -1.527, "largest_force_left_eV_per_angstrom": 0.054, "dopants": {"Ba": {"effective_coordination_number": 5.33, "oxygen_bond_angstrom": 2.679, "share_of_its_oxygens_on_Si": 0.26, "share_of_its_oxygens_on_Hf": 0.74}, "Y": {"effective_coordination_number": 5.77, "oxygen_bond_angstrom": 2.292, "share_of_its_oxygens_on_Si": 0.63, "share_of_its_oxygens_on_Hf": 0.42}}, "Si_O_Si_bridges": 43, "oxygens_on_one_Si": 10, "O_O_bonds": 0}, "structure_from_the_learned_potentials": {"cell_angstrom": [10.5, 10.5, 30.0], "elements": "Si O O O O Si Si O O O Si O Si O O Si Si O Si Si O O O O O O O Si O O Si O O O O O O O Si O Si Si O O Si O Si O O O O Si O O O O Si O O O Si O O Si O O Si O O Si Si Si O O O O Hf O O Hf Hf O O O O O Hf O O O O O Hf O O O Hf O O O O O O Hf O O Hf Hf Hf O O O O O Hf O O Hf Hf Hf O O Hf O O Hf O O O O Hf Hf O O Hf O Hf O Hf Hf O Hf Hf O O O O Y O Y O O Ba O O Ba Y Ba O Y Ba O", "tags": "111110100100100011010101010011010011110010011010100100100001111001011011112111211211121112121122212211112122121221111112222221212122112222122222111111111111111111", "positions_angstrom": [[6.936, 2.91, 12.783], [6.366, 7.333, 14.748], [3.145, 8.735, 11.229], [0.204, 4.59, 17.234], [5.156, 7.21, 12.206], [1.683, 9.349, 6.159], [9.284, 6.615, 9.919], [3.358, 4.165, 8.755], [4.925, 0.256, 5.917], [8.985, 7.744, 11.056], [9.61, 0.079, 6.344], [5.833, 0.377, 8.384], [3.368, 1.735, 11.674], [0.012, 7.313, 9.036], [5.95, 8.423, 5.588], [5.747, 9.278, 8.654], [7.976, 1.97, 10.275], [2.778, 3.2, 12.171], [7.364, 8.308, 6.432], [7.595, 10.46, 12.426], [2.105, 6.207, 8.003], [0.353, 4.039, 12.535], [8.967, 1.576, 6.166], [8.297, 3.913, 12.922], [4.511, 8.769, 7.708], [5.462, 8.688, 10.109], [7.072, 8.589, 8.015], [4.584, 9.181, 6.114], [7.724, 0.433, 10.83], [3.618, 2.058, 15.345], [1.116, 0.447, 8.464], [4.553, 1.311, 12.612], [8.209, 4.13, 6.856], [3.106, 8.949, 5.436], [9.365, 2.578, 10.908], [2.537, 5.607, 12.798], [6.809, 2.828, 11.106], [10.044, 7.232, 13.564], [8.014, 2.541, 7.088], [8.266, 6.064, 8.756], [5.634, 8.11, 13.536], [0.682, 6.831, 7.631], [0.907, 7.991, 6.553], [0.8, 8.757, 12.03], [9.751, 8.302, 12.419], [1.533, 2.036, 8.45], [1.617, 9.078, 16.279], [8.243, 2.182, 8.66], [2.233, 0.559, 12.117], [2.145, 10.183, 7.471], [6.48, 2.259, 6.68], [1.844, 9.704, 11.268], [10.131, 0.107, 7.901], [10.202, 5.732, 6.975], [6.436, 9.416, 12.892], [7.892, 6.78, 6.262], [8.597, 5.654, 7.206], [3.987, 2.076, 7.49], [8.492, 9.428, 6.024], [9.422, 5.257, 10.799], [1.778, 4.501, 11.952], [3.785, 6.482, 10.023], [1.603, 4.983, 10.416], [5.31, 1.259, 7.121], [0.48, 10.253, 5.465], [3.53, 1.842, 10.076], [3.064, 2.584, 8.688], [1.251, 10.254, 9.902], [4.185, 8.674, 14.035], [2.675, 5.5, 9.322], [4.392, 7.731, 10.87], [9.444, 3.964, 11.752], [3.588, 6.155, 15.281], [1.962, 3.206, 18.908], [1.965, 9.454, 22.75], [0.391, 9.797, 17.0], [3.637, 9.549, 18.846], [8.975, 9.685, 12.81], [8.964, 9.454, 22.748], [0.1, 4.397, 19.265], [1.968, 7.074, 20.432], [3.716, 9.128, 24.563], [2.027, 5.703, 18.878], [1.976, 0.486, 18.902], [0.23, 0.329, 20.905], [1.961, 1.481, 22.548], [2.01, 5.459, 16.709], [0.26, 5.638, 20.872], [0.22, 2.862, 20.657], [5.464, 4.202, 22.748], [3.836, 4.527, 17.216], [8.965, 4.206, 22.752], [5.461, 7.098, 20.454], [5.104, 0.56, 18.608], [3.714, 1.435, 24.503], [0.214, 6.687, 24.513], [3.716, 0.067, 23.032], [7.163, 5.553, 20.885], [7.215, 6.686, 24.508], [1.966, 4.206, 22.747], [0.265, 8.177, 20.761], [7.198, 0.782, 20.758], [3.719, 0.278, 20.847], [5.31, 1.532, 20.379], [0.217, 3.876, 24.562], [8.976, 5.761, 18.956], [5.464, 7.981, 24.138], [0.214, 0.069, 23.033], [7.231, 4.682, 19.0], [7.213, 3.876, 24.564], [1.446, 7.411, 16.122], [0.214, 9.129, 24.562], [8.962, 1.482, 22.552], [5.727, 3.196, 19.184], [3.732, 4.343, 19.318], [5.08, 8.205, 18.173], [3.086, 9.662, 16.752], [9.086, 1.618, 20.396], [8.98, 7.163, 20.408], [8.964, 7.982, 24.139], [8.966, 6.733, 22.554], [3.716, 6.686, 24.51], [5.464, 2.73, 24.138], [5.462, 1.481, 22.552], [0.214, 1.436, 24.505], [1.962, 1.75, 20.443], [7.213, 9.127, 24.563], [3.67, 5.614, 20.919], [5.462, 6.729, 22.555], [6.938, 4.956, 16.972], [8.965, 2.73, 24.138], [1.964, 7.983, 24.142], [9.348, 0.616, 18.736], [7.144, 8.137, 20.39], [0.215, 5.321, 23.039], [5.466, 9.452, 22.746], [3.716, 5.319, 23.037], [7.215, 1.434, 24.509], [0.257, 9.598, 19.13], [7.215, 5.318, 23.037], [1.963, 6.733, 22.558], [1.965, 2.73, 24.134], [7.216, 0.068, 23.035], [3.714, 3.876, 24.562], [8.655, 3.246, 19.228], [9.252, 8.332, 18.776], [1.914, 8.378, 18.814], [2.206, 7.439, 13.957], [3.763, 8.177, 20.508], [5.262, 6.479, 16.703], [5.374, 5.762, 18.956], [1.652, 9.539, 14.679], [7.303, 9.598, 18.179], [7.412, 1.379, 13.251], [3.714, 2.836, 20.692], [1.253, 1.928, 16.719], [3.502, 0.205, 14.286], [5.721, 2.488, 16.647], [1.724, 4.218, 15.214], [3.67, 4.091, 14.282], [8.97, 5.596, 15.288], [5.864, 3.555, 13.773]]}, "structure_after_r2SCAN": {"cell_angstrom": [10.5, 10.5, 30.0], "elements": "Si O O O O Si Si O O O Si O Si O O Si Si O Si Si O O O O O O O Si O O Si O O O O O O O Si O Si Si O O Si O Si O O O O Si O O O O Si O O O Si O O Si O O Si O O Si Si Si O O O O Hf O O Hf Hf O O O O O Hf O O O O O Hf O O O Hf O O O O O O Hf O O Hf Hf Hf O O O O O Hf O O Hf Hf Hf O O Hf O O Hf O O O O Hf Hf O O Hf O Hf O Hf Hf O Hf Hf O O O O Y O Y O O Ba O O Ba Y Ba O Y Ba O", "tags": "111110100100100011010101010011010011110010011010100100100001111001011011112111211211121112121122212211112122121221111112222221212122112222122222111111111111111111", "positions_angstrom": [[6.93, 3.007, 12.742], [6.387, 7.574, 14.674], [3.128, 8.766, 11.219], [0.122, 4.998, 17.038], [5.127, 7.281, 12.214], [1.683, 9.349, 6.159], [9.266, 6.664, 9.917], [3.358, 4.165, 8.755], [4.925, 0.256, 5.917], [8.958, 7.846, 10.997], [9.61, 0.079, 6.344], [5.833, 0.377, 8.384], [3.418, 1.827, 11.66], [0.012, 7.313, 9.036], [5.95, 8.423, 5.588], [5.747, 9.278, 8.654], [7.989, 2.047, 10.268], [2.818, 3.302, 12.122], [7.364, 8.308, 6.432], [7.604, 10.568, 12.38], [2.105, 6.207, 8.003], [0.374, 4.049, 12.519], [8.967, 1.576, 6.166], [8.298, 3.986, 12.909], [4.511, 8.769, 7.708], [5.452, 8.691, 10.1], [7.072, 8.589, 8.015], [4.584, 9.181, 6.114], [7.743, 0.511, 10.79], [3.562, 2.363, 15.233], [1.116, 0.447, 8.464], [4.614, 1.412, 12.578], [8.209, 4.13, 6.856], [3.106, 8.949, 5.436], [9.375, 2.665, 10.884], [2.497, 5.749, 12.68], [6.82, 2.916, 11.065], [10.077, 7.351, 13.473], [8.014, 2.541, 7.088], [8.266, 6.064, 8.756], [5.607, 8.288, 13.462], [0.682, 6.831, 7.631], [0.907, 7.991, 6.553], [0.783, 8.87, 11.964], [9.741, 8.419, 12.344], [1.533, 2.036, 8.45], [1.546, 9.393, 16.093], [8.243, 2.182, 8.66], [2.278, 0.656, 12.077], [2.145, 10.183, 7.471], [6.48, 2.259, 6.68], [1.874, 9.796, 11.264], [10.131, 0.107, 7.901], [10.202, 5.732, 6.975], [6.434, 9.529, 12.767], [7.892, 6.78, 6.262], [8.597, 5.654, 7.206], [3.987, 2.076, 7.49], [8.492, 9.428, 6.024], [9.42, 5.351, 10.848], [1.77, 4.568, 11.918], [3.774, 6.496, 10.023], [1.561, 4.984, 10.364], [5.31, 1.259, 7.121], [0.48, 10.253, 5.465], [3.568, 1.865, 10.06], [3.064, 2.584, 8.688], [1.266, 10.288, 9.891], [4.185, 8.889, 13.951], [2.675, 5.5, 9.322], [4.367, 7.755, 10.864], [9.453, 4.031, 11.761], [3.531, 6.467, 15.113], [1.91, 3.703, 18.675], [1.905, 10.043, 22.521], [0.325, 10.17, 16.758], [3.583, 10.045, 18.64], [8.975, 9.789, 12.778], [8.904, 10.043, 22.519], [0.023, 4.895, 19.068], [1.908, 7.588, 20.203], [3.655, 9.717, 24.333], [1.991, 6.19, 18.654], [1.926, 0.971, 18.654], [0.179, 0.862, 20.667], [1.901, 2.07, 22.319], [1.975, 5.783, 16.547], [0.2, 6.184, 20.635], [0.165, 3.384, 20.432], [5.404, 4.791, 22.519], [3.834, 4.913, 17.04], [8.905, 4.795, 22.522], [5.407, 7.648, 20.229], [5.031, 1.072, 18.396], [3.654, 2.024, 24.273], [0.153, 7.276, 24.284], [3.656, 0.656, 22.803], [7.113, 6.131, 20.664], [7.155, 7.275, 24.279], [1.906, 4.795, 22.518], [0.208, 8.712, 20.525], [7.149, 1.298, 20.518], [3.642, 0.821, 20.62], [5.252, 2.046, 20.179], [0.157, 4.465, 24.332], [8.91, 6.278, 18.714], [5.404, 8.571, 23.909], [0.153, 0.658, 22.804], [7.167, 5.192, 18.822], [7.153, 4.465, 24.334], [1.405, 7.728, 15.986], [0.154, 9.719, 24.332], [8.902, 2.071, 22.322], [5.691, 3.705, 19.043], [3.686, 4.841, 19.144], [5.043, 8.71, 17.973], [3.014, 10.037, 16.524], [9.038, 2.127, 20.165], [8.915, 7.693, 20.176], [8.904, 8.571, 23.91], [8.906, 7.322, 22.325], [3.656, 7.275, 24.281], [5.404, 3.319, 23.909], [5.402, 2.07, 22.323], [0.154, 2.025, 24.276], [1.906, 2.258, 20.2], [7.152, 9.716, 24.334], [3.61, 6.167, 20.698], [5.402, 7.318, 22.326], [6.846, 5.381, 16.811], [8.904, 3.32, 23.908], [1.903, 8.572, 23.913], [9.351, 1.163, 18.474], [7.084, 8.687, 20.15], [0.155, 5.91, 22.81], [5.405, 10.041, 22.517], [3.655, 5.909, 22.808], [7.155, 2.024, 24.28], [0.209, 10.095, 18.903], [7.155, 5.907, 22.807], [1.903, 7.322, 22.328], [1.904, 3.32, 23.905], [7.156, 0.658, 22.806], [3.654, 4.466, 24.333], [8.583, 3.761, 19.044], [9.178, 8.858, 18.549], [1.861, 8.865, 18.584], [2.151, 7.652, 13.8], [3.702, 8.723, 20.288], [5.186, 6.905, 16.555], [5.311, 6.263, 18.762], [1.616, 9.766, 14.476], [7.25, 10.147, 17.96], [7.427, 1.48, 13.212], [3.646, 3.353, 20.493], [1.096, 2.314, 16.499], [3.493, 0.421, 14.318], [5.659, 2.902, 16.529], [1.713, 4.5, 15.085], [3.674, 4.36, 14.208], [8.872, 6.013, 15.288], [5.85, 3.686, 13.693]]}, "run_times": ["melt and quench of 2 cells with the learned potential PET-MAD, 64 runs (162 atoms): 2,029 to 4,530 s each on 4 vCPUs (AMD EPYC, Intel Xeon).", "r²SCAN relaxation, 128 runs (162 atoms): 105 to 1,453 s each on 16 vCPUs (AMD EPYC, Intel Xeon).", "HSE06 single point, 4 runs (162 atoms): 361 to 460 s each on 16 vCPUs (AMD EPYC)."]}